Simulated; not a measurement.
{"series": "Ions by the loss of H from SnHₙ(NH2), in the gas", "what_changes": "the number of H ligands, n", "about": "These values are gathered from the members' own records, and the series may have further members that aren't given here. A pair of members is compared in the methods that have both. The methods disagree on it if two put it in opposite orders, each by more than any stated margin, and it's otherwise too close to tell if one is within that margin. Signs are counted likewise. A percentage is null where the mean size is within the margin. Agreement between methods doesn't show that they're right.", "quantities": [{"quantity": "the threshold at 0 K of dissociative attachment, with the electron on what is lost, in eV", "methods_and_checks": ["A threshold is the least energy that an electron has to bring for the parts at rest, with no barrier or resonance calculated, and a negative one means that the step gives out energy. Single points in PySCF, in a triple-zeta basis with diffuse functions (quadruple zeta for CCSD(T)), on ωB97X-D3(BJ) structures, with a shared spin–orbit shift and, unless the value is vertical, zero-point energy. A member may never have been made. Each ion has the lowest form that any start reached. Other isomers weren't searched for, and may lie lower. Thresholds of attachment aren't checked against measurements."], "members": [{"member": "e⁻ + SnH(NH2) → Sn(NH2) + H⁻", "ωB97M-V": 1.94, "PBE0-D3(BJ)": 2.02, "r²SCAN-D4": 1.96, "B2GP-PLYP-D3(BJ)": 2.1, "CCSD(T)": 1.98}, {"member": "e⁻ + SnH2(NH2) → SnH(NH2) + H⁻", "ωB97M-V": 0.73, "PBE0-D3(BJ)": 0.91, "r²SCAN-D4": 0.91, "B2GP-PLYP-D3(BJ)": 0.85, "CCSD(T)": 0.72}, {"member": "e⁻ + SnH3(NH2) → SnH2(NH2) + H⁻", "ωB97M-V": 2.32, "PBE0-D3(BJ)": 2.36, "r²SCAN-D4": 2.24, "B2GP-PLYP-D3(BJ)": 2.49, "CCSD(T)": 2.39}], "agreement": {"margin": 0.05, "all methods": {"on_each_member's_sign": {"agree": 3, "disagree": 0}, "on_each_pair's_order": {"agree": 3, "disagree": 0}}, "PBE0-D3(BJ) against ωB97M-V": {"on_each_member's_sign": {"agree": 3, "disagree": 0}, "on_each_pair's_order": {"agree": 3, "disagree": 0}, "mean_difference": 0.1, "mean_absolute_difference_as_percent_of_the_mean_size": 6.0, "mean_absolute_difference_in_changes_between_members_as_percent_of_their_mean_size": 8.8}, "r²SCAN-D4 against ωB97M-V": {"on_each_member's_sign": {"agree": 3, "disagree": 0}, "on_each_pair's_order": {"agree": 3, "disagree": 0}, "mean_difference": 0.04, "mean_absolute_difference_as_percent_of_the_mean_size": 5.6, "mean_absolute_difference_in_changes_between_members_as_percent_of_their_mean_size": 16.4}, "B2GP-PLYP-D3(BJ) against ωB97M-V": {"on_each_member's_sign": {"agree": 3, "disagree": 0}, "on_each_pair's_order": {"agree": 3, "disagree": 0}, "mean_difference": 0.15, "mean_absolute_difference_as_percent_of_the_mean_size": 9.0, "mean_absolute_difference_in_changes_between_members_as_percent_of_their_mean_size": 3.1}, "CCSD(T) against ωB97M-V": {"on_each_member's_sign": {"agree": 3, "disagree": 0}, "on_each_pair's_order": {"agree": 3, "disagree": 0}, "mean_difference": 0.0333, "mean_absolute_difference_as_percent_of_the_mean_size": 2.4, "mean_absolute_difference_in_changes_between_members_as_percent_of_their_mean_size": 5.0}}}, {"quantity": "the threshold at 0 K of dissociative ionisation, in eV", "methods_and_checks": ["A threshold is the least energy that an electron has to bring for the parts at rest, with no barrier or resonance calculated, and a negative one means that the step gives out energy. Single points in PySCF, in a triple-zeta basis with diffuse functions (quadruple zeta for CCSD(T)), on ωB97X-D3(BJ) structures, with a shared spin–orbit shift and, unless the value is vertical, zero-point energy. A member may never have been made. Each ion has the lowest form that any start reached. Other isomers weren't searched for, and may lie lower. The check that follows covers only the members that are marked as within it. On 16 measured thresholds of dissociative ionisation (of halomethanes, three hydrides and three carbonyls), ωB97M-V is off by a mean of 0.25 eV (2.1%), which passes the limit of 3% that was set beforehand, as do its trends."], "members": [{"member": "e⁻ + SnH(NH2) → Sn(NH2)⁺ + H + 2 e⁻", "ωB97M-V": 9.28, "PBE0-D3(BJ)": 9.23, "r²SCAN-D4": 9.34, "B2GP-PLYP-D3(BJ)": 9.17, "CCSD(T)": 9.31}, {"member": "e⁻ + SnH2(NH2) → SnH(NH2)⁺ + H + 2 e⁻", "ωB97M-V": 9.98, "PBE0-D3(BJ)": 9.91, "r²SCAN-D4": 9.99, "B2GP-PLYP-D3(BJ)": 9.85, "CCSD(T)": 10.0}, {"member": "e⁻ + SnH3(NH2) → SnH2(NH2)⁺ + H + 2 e⁻", "ωB97M-V": 9.99, "PBE0-D3(BJ)": 9.9, "r²SCAN-D4": 9.97, "B2GP-PLYP-D3(BJ)": 9.88, "CCSD(T)": 10.02}], "agreement": {"margin": 0.05, "all methods": {"on_each_member's_sign": {"agree": 3, "disagree": 0}, "on_each_pair's_order": {"agree": 2, "disagree": 0, "too_close_to_tell": 1}}, "PBE0-D3(BJ) against ωB97M-V": {"on_each_member's_sign": {"agree": 3, "disagree": 0}, "on_each_pair's_order": {"agree": 2, "disagree": 0, "too_close_to_tell": 1}, "mean_difference": -0.07, "mean_absolute_difference_as_percent_of_the_mean_size": 0.7, "mean_absolute_difference_in_changes_between_members_as_percent_of_their_mean_size": 5.6}, "r²SCAN-D4 against ωB97M-V": {"on_each_member's_sign": {"agree": 3, "disagree": 0}, "on_each_pair's_order": {"agree": 2, "disagree": 0, "too_close_to_tell": 1}, "mean_difference": 0.0167, "mean_absolute_difference_as_percent_of_the_mean_size": 0.3, "mean_absolute_difference_in_changes_between_members_as_percent_of_their_mean_size": 11.3}, "B2GP-PLYP-D3(BJ) against ωB97M-V": {"on_each_member's_sign": {"agree": 3, "disagree": 0}, "on_each_pair's_order": {"agree": 2, "disagree": 0, "too_close_to_tell": 1}, "mean_difference": -0.117, "mean_absolute_difference_as_percent_of_the_mean_size": 1.2, "mean_absolute_difference_in_changes_between_members_as_percent_of_their_mean_size": 2.8}, "CCSD(T) against ωB97M-V": {"on_each_member's_sign": {"agree": 3, "disagree": 0}, "on_each_pair's_order": {"agree": 2, "disagree": 0, "too_close_to_tell": 1}, "mean_difference": 0.0267, "mean_absolute_difference_as_percent_of_the_mean_size": 0.3, "mean_absolute_difference_in_changes_between_members_as_percent_of_their_mean_size": 1.4}}}, {"quantity": "the threshold at 0 K of dissociative attachment, with the electron on what remains, in eV", "methods_and_checks": ["A threshold is the least energy that an electron has to bring for the parts at rest, with no barrier or resonance calculated, and a negative one means that the step gives out energy. Single points in PySCF, in a triple-zeta basis with diffuse functions (quadruple zeta for CCSD(T)), on ωB97X-D3(BJ) structures, with a shared spin–orbit shift and, unless the value is vertical, zero-point energy. A member may never have been made. Each ion has the lowest form that any start reached. Other isomers weren't searched for, and may lie lower. Thresholds of attachment aren't checked against measurements."], "members": [{"member": "e⁻ + SnH(NH2) → Sn(NH2)⁻ + H", "ωB97M-V": 2.18, "PBE0-D3(BJ)": 1.98, "r²SCAN-D4": 1.95, "B2GP-PLYP-D3(BJ)": 2.1, "CCSD(T)": 2.11}, {"member": "e⁻ + SnH2(NH2) → SnH(NH2)⁻ + H", "ωB97M-V": 1.0, "PBE0-D3(BJ)": 0.93, "r²SCAN-D4": 0.96, "B2GP-PLYP-D3(BJ)": 0.91, "CCSD(T)": 0.93}, {"member": "e⁻ + SnH3(NH2) → SnH2(NH2)⁻ + H", "ωB97M-V": 1.31, "PBE0-D3(BJ)": 1.25, "r²SCAN-D4": 1.23, "B2GP-PLYP-D3(BJ)": 1.26, "CCSD(T)": 1.3}], "agreement": {"margin": 0.05, "all methods": {"on_each_member's_sign": {"agree": 3, "disagree": 0}, "on_each_pair's_order": {"agree": 3, "disagree": 0}}, "PBE0-D3(BJ) against ωB97M-V": {"on_each_member's_sign": {"agree": 3, "disagree": 0}, "on_each_pair's_order": {"agree": 3, "disagree": 0}, "mean_difference": -0.11, "mean_absolute_difference_as_percent_of_the_mean_size": 7.3, "mean_absolute_difference_in_changes_between_members_as_percent_of_their_mean_size": 11.9}, "r²SCAN-D4 against ωB97M-V": {"on_each_member's_sign": {"agree": 3, "disagree": 0}, "on_each_pair's_order": {"agree": 3, "disagree": 0}, "mean_difference": -0.117, "mean_absolute_difference_as_percent_of_the_mean_size": 7.8, "mean_absolute_difference_in_changes_between_members_as_percent_of_their_mean_size": 16.1}, "B2GP-PLYP-D3(BJ) against ωB97M-V": {"on_each_member's_sign": {"agree": 3, "disagree": 0}, "on_each_pair's_order": {"agree": 3, "disagree": 0}, "mean_difference": -0.0733, "mean_absolute_difference_as_percent_of_the_mean_size": 4.9, "mean_absolute_difference_in_changes_between_members_as_percent_of_their_mean_size": 3.4}, "CCSD(T) against ωB97M-V": {"on_each_member's_sign": {"agree": 3, "disagree": 0}, "on_each_pair's_order": {"agree": 3, "disagree": 0}, "mean_difference": -0.05, "mean_absolute_difference_as_percent_of_the_mean_size": 3.3, "mean_absolute_difference_in_changes_between_members_as_percent_of_their_mean_size": 5.1}}}]}